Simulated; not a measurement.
{"defect": "a dangling bond on Si, backed by two N and one O", "passivant": "B in place of the Si", "place": "3.5 Å into the amorphous Si₂N₂O from interface 1, Si(001) under Si₂N₂O", "stack": "Si₂N₂O on Si(001)", "series": ["one dangling bond's passivants (at H178, a dangling bond on Si, backed by two N and one O) in a stack of Si₂N₂O on Si(001), by the passivant", "B in place of the Si on the dangling bonds in a stack of Si₂N₂O on Si(001)"], "model": "The clean cell has 244 atoms and is 11.5 × 11.5 Å in the plane. It repeats 18 Å of Si and 10 Å of amorphous Si₂N₂O, with no vacuum. In the plane the Si has r²SCAN's lattice constant (a = 5.444 Å). The film is one small, fully bonded network of about 2.9 g/cm³, which stands in for the glass. The channel's atoms with one, two and three bonds to O or N number 2, 6 and 1 at interface 1, and 2, 6 and 1 at interface 2. The cell is one of 48 networks that were annealed by switching bonds under a model of springs, with eight H atoms on chosen sorts of site. The learned potential PET-MAD relaxed the lowest, and r²SCAN chose among eight for a low energy, a clean gap, a small field in the channel and a usual density. The first choice broke bonds as it aged, and this is a later one. The cell was aged until 47 anneals and pushes with PET-MAD proposed nothing that r²SCAN put 0.01 eV lower. r²SCAN then relaxed its atoms and its period. A real interface has many local structures, and this is only one.", "method": "Plane-wave PAW DFT in our DFT code, with waves that fade out about a cutoff of 510 eV and end at 561, the one k-point (¼, ¼, ¼) and 0.01 eV of Gaussian smearing. The meta-GGA r²SCAN and the screened hybrid HSE06 each relaxed all the atoms, at a fixed lattice. The learned potential PET-MAD, which knows no charge, relaxed 12 starts of the bare defect and 14 with the passivant, and proposed their forms. Rough neutral single points, and then the relaxed states' orbitals, suggested which charges could be stable with the Fermi level between about -1.6 and 2.7 eV on HSE06's scale below. No charge past ±4 was tried, nor past ±2 in a cell that differs from the clean one only by an O atom or an added H. r²SCAN relaxed the likeliest forms, and any that were built by rule, with the charge +1, 0 or −1 when bare and 0 or −2 with the passivant. HSE06 relaxed the lowest of them, and further starts. Each charge's lowest state was then solved again with a free spin and a search for lower electronic states. A charge counts only if it stays at the defect, and its periodic images are removed by this study's own solution of Komsa and Pasquarello's model for layered dielectrics. The single points are only of the charges that HSE06 holds. So small a cell can't show a shallow level. A layer's band edges are calculated apart, in the same functional on a k-mesh, and lined up by the potential at its inner atoms. They are the bulk material's, and lack a thin layer's confinement, though a monolayer's are those of the lone sheet. A crystal's have r²SCAN's shift from spin–orbit coupling, which nothing else has, and a glass's lie in the tails of its bands. No energy has vibrations or temperature.", "known_errors": "Against 10 measured activation energies of H₂'s reaction with dangling bonds and of the H's loss, with zero-point terms, HSE06 was 0.35 eV off on average (16% of their size). That missed our marks, but beat predicting no change between like cases. The others' mean misses were: HISS 0.36 eV (17%), r²SCAN 0.39 eV (18%). At the Si and Ge of a channel, its barriers counted from H₂ in the gas were on average 0.33 eV too low (21%), and its energies to free an H atom 0.48 eV too high (18%). Some of the measured barriers count from H₂ dissolved in the oxide, which could move that first error by 0.1 eV (6%) either way. Those are all in Si, SiGe, SiC or SiO₂, and no other material's, passivant's or step's energy was checked. r²SCAN's anharmonic X–H stretches were on average 2.6% from 12 measured ones, some of them on free surfaces. That failed our check, as it did no better between like cases than predicting no change. Against 10 measured levels of dangling bonds at Si and SiC under SiO₂, HSE06 was 0.58 eV off on average (28% of the gap). That failed our check, as it did no better between like cases than predicting no change. On Si its +1/0 levels were on average 0.31 eV too low (28%), and its 0/−1 levels 0.13 eV too high (12%). On SiC those of a C adatom over a second-layer C, which may not be the measured centre, were 2.01 eV too high (62%). Against 46 measured levels of main-group defects in bulk crystals, placed in the middle of such stacks' channels, HSE06 gave a value for 43, and was 0.13 eV off on average (7% of the gap). That missed our marks, but beat predicting no change between like cases. Against 24 measured levels of transition metals placed likewise, HSE06 was 0.18 eV off on average (13% of the gap). That passed our check. Against 9 measured levels in insulators, which are less surely assigned, HSE06 gave a value for 7, and was 0.54 eV off on average (8% of the insulator's calculated gap), mostly too low. That missed our marks, but beat predicting no change between like cases. Against 36 measured valence offsets at insulators, HSE06 was 0.73 eV off on average (36% of their size), mostly too low. That missed our marks, but beat predicting no change between like cases. HSE06's isotropic hyperfine couplings were a median of 22% from 9 measured ones. That missed our marks, but beat predicting no change between like cases. A 4×4 k-mesh moved r²SCAN's formation energies of seven defects by up to 0.03 eV (about 1%) in a stack on Si that is 12 Å wide, and a Si vacancy's by 0.18 eV (about 5%) in one of 11 Å. The search for forms had one round unless the method says two, and it can miss a lower one, above all in a glass. After one round, a harder search put some charge over 0.1 eV lower in r²SCAN in 18 of 70 random defects, by 0.55 eV on average (19% of those formation energies) and up to 1.3. After two, a third round did so in 8 of 50 others, by 0.47 eV on average (23% of those formation energies) and up to 1.0. A state with fewer than two unpaired electrons had our DFT code's light search for lower electronic states, and its standard one lowered none of 180 such states. In 139 defects, VASP's r²SCAN levels on the same structures differed by 0.02 eV on average (0.8% of the first layer's HSE06 gap). In 73 cases drawn at random, a wider search from another seed found a passivated form over 0.1 eV lower in r²SCAN for 21, by up to 3.44 eV (74% of its binding energy). In 69 cases, VASP's r²SCAN binding energy on the same structures differed by 0.03 eV on average (0.5%).", "notes": ["Bare: The defect may have further levels in its own layer's wider gap, since a charge whose orbital lies in the bands of Si can't be kept on it here.", "Bare: At a level outside the gap of Si, one of the two charges would in time give its carrier to those bands. It stays at the defect here, since this thin cell's gap is wider or its own atoms hold it.", "With the passivant: Other charges were tried only in r²SCAN, which gave none that HSE06 took up. This cell can't show a shallow level.", "With the passivant: The defect may have further levels in its own layer's wider gap, since a charge whose orbital lies in the bands of Si can't be kept on it here."], "conventions": "Edges, levels and orbitals count from each functional's own valence edge of Si, where that layer comes nearest to the bare defect. A built-in field makes that edge vary with depth, which moves any energy that changes the charge. A binding energy is what it takes to remove the passivant, and a reaction energy is negative where passivation gives energy off. A solid element has its r²SCAN structure, a dense k-mesh, and no spin unless it's Cr, Mn, Fe, Co or Ni. An energy at an edge or at mid-gap has the Fermi level there in Si, and each defect in its lowest held charge. Atoms keep their numbers in the clean stack, added ones follow those, and z runs across the layers. Each near atom is at its periodic image nearest the defect, so a bond may cross the cell's edge. An IAO charge is an atom's charge in our DFT code's intrinsic atomic orbitals.", "band_edges_eV": {"HSE06": {"Si": {"valence": 0.0, "conduction": 1.13}, "amorphous Si₂N₂O": {"valence": -1.62, "conduction": 3.38}}, "HISS": {"Si": {"valence": 0.0, "conduction": 1.41}, "amorphous Si₂N₂O": {"valence": -1.92, "conduction": 3.96}}, "TASK": {"Si": {"valence": 0.0, "conduction": 1.0}, "amorphous Si₂N₂O": {"valence": -1.51, "conduction": 3.79}}, "r²SCAN": {"Si": {"valence": 0.0, "conduction": 0.76}, "amorphous Si₂N₂O": {"valence": -1.26, "conduction": 2.81}}, "G₀W₀ from HSE06, in the bulk crystal, on HSE06's scale, with no like correction to the defect's levels": {"known_error": "G₀W₀'s edges aren't shown to be better than the hybrids'. It has no vertex terms or vibrations, its gap of Si is 1.41 eV, or 26% over the 1.12 measured at room temperature, and a start from r²SCAN made seven crystals' gaps 6 to 15% narrower.", "Si": {"valence": -0.55, "conduction": 0.86}}}, "reaction_energy_at_mid-gap_eV": {"exchanging atoms with α-rhombohedral B and Si": {"HSE06": -1.03, "HISS": -0.96, "r²SCAN": -0.83}}, "effect on the gap of Si": {"bare, it is neutral across the gap; with the passivant, it is neutral across the gap": ["HSE06", "HISS", "r²SCAN"]}, "lowest_held_charges_as_the_Fermi_level_rises_through_that_gap": {"bare": {"HSE06": ["0"], "HISS": ["0"], "TASK": ["0"], "r²SCAN": ["0"]}, "passivated": {"HSE06": ["0"], "HISS": ["0"], "r²SCAN": ["0"]}}, "charge_transition_levels_eV": {"bare": {"+1/0": {"HSE06": -0.45, "HISS": -0.35, "TASK": -0.82, "r²SCAN": -0.82}, "0/−1": {"HSE06": 1.35, "HISS": 1.69, "TASK": 1.37, "r²SCAN": 1.11}}, "passivated": "No deep level was found."}, "agreement_of_the_functionals": {"all_give_the_reaction_with_the_elements_one_sign": true, "all_give_one_effect_on_the_gap": true}, "bare_at_mid-gap_in_HSE06": [{"charge": "0", "net_spin_moment_mu_B": 1, "atoms": [{"atom": "Si177", "bonds_angstrom": {"O224": 1.637, "N145": 1.75, "N136": 1.755}, "bond_angles_degrees": [100.0, 107.4, 108.0], "iao_charge": 1.19, "iao_charge_in_the_clean_stack": 1.35}], "largest_move_of_a_host_atom_angstrom": {"within 5 Å": 0.07, "beyond": 0.03}, "hirshfeld_spins": {"Si177": 0.64}, "hyperfine_couplings_MHz": [{"atom": "Si177", "isotope": "Si-29", "isotropic": -1067.2, "principal_values": [-1197.0, -1002.7, -1001.9]}, {"atom": "O224", "isotope": "O-17", "isotropic": -56.1, "principal_values": [-70.9, -49.3, -48.1]}, {"atom": "N145", "isotope": "N-14", "isotropic": 35.4, "principal_values": [31.0, 31.5, 43.9]}, {"atom": "N136", "isotope": "N-14", "isotropic": 29.9, "principal_values": [26.9, 27.2, 35.4]}], "localised_orbitals": [{"eV": -1.05, "spin": "up", "filling": 1.0, "share_on_the_near_atoms": 0.43, "largest_shares": {"Si177": 0.25, "N145": 0.05}}, {"eV": 2.13, "spin": "down", "filling": 0.0, "share_on_the_near_atoms": 0.7, "largest_shares": {"Si177": 0.43}}], "included_correction_for_periodic_images_eV": 0.0}], "passivated_in_HSE06": [{"charge": "0", "net_spin_moment_mu_B": 0, "atoms": [{"atom": "B245", "bonds_angstrom": {"O224": 1.376, "N145": 1.453, "N136": 1.479}, "bond_angles_degrees": [112.2, 121.3, 122.1], "iao_charge": 0.51}], "new_bonds_angstrom": {"N136–B245": 1.48, "N145–B245": 1.45, "O224–B245": 1.38}, "largest_move_of_a_host_atom_angstrom": {"within 5 Å": 0.22, "beyond": 0.07}, "included_correction_for_periodic_images_eV": 0.0, "near_atoms_angstrom": {"B245": [0.0, 0.0, 0.0], "O224": [1.23, 0.56, 0.25], "N145": [-0.56, -1.02, 0.87], "N136": [-0.39, 0.11, -1.42], "Si196": [2.2, -0.77, 0.07], "Si190": [0.24, -1.41, -2.03], "O239": [1.54, -1.7, -1.09], "Si182": [-1.14, -2.49, 0.06], "Si184": [-1.96, 0.42, -1.9], "Si197": [0.51, -2.07, 1.89], "O220": [-2.93, 0.31, -0.6], "N148": [2.12, -1.4, 1.7], "N165": [-1.1, -2.41, -1.65], "H168": [-2.62, -0.24, 1.79], "N133": [0.06, -3.37, 0.85], "H119": [1.38, 0.56, -3.19], "N161": [3.7, -0.3, -0.57]}}], "charges_tried_and_not_held_with_the_passivant": {"r²SCAN": {"−2": "an electron lay in the stack's own empty states, wholly or in part"}}, "run_times": ["r²SCAN relaxation in our DFT code, 8 runs (243 to 244 atoms): 43 to 255 s each on 16 vCPUs (AMD EPYC).", "search of the defect's forms with the learned potential PET-MAD, 2 runs (243 atoms): 148 to 322 s each on 16 vCPUs (AMD EPYC, Intel Xeon).", "r²SCAN single point with a search for lower states in our DFT code, 4 runs (243 to 244 atoms): 87 to 236 s each on 16 vCPUs (AMD EPYC).", "r²SCAN rough single points on the proposed forms in our DFT code, 4 runs (243 atoms): 49 to 168 s each on 16 vCPUs (AMD EPYC, Intel Xeon, Intel Xeon 6975P-C).", "HSE06 relaxation in our DFT code (244 atoms): 251 s on 16 vCPUs (AMD EPYC).", "HSE06 single point with a search for lower states in our DFT code (244 atoms): 364 s on 32 vCPUs (AMD EPYC).", "HSE06 relaxation in our DFT code, 3 runs (243 atoms): 14 to 20 s each on one H200.", "HSE06 single point with a search for lower states in our DFT code, 3 runs (243 atoms): 28 to 40 s each on one H200.", "HISS single point with a search for lower states in our DFT code, 3 runs (243 atoms): 45 to 48 s each on one H200.", "HISS single point with a search for lower states in our DFT code (244 atoms): 365 s on 32 vCPUs (AMD EPYC).", "TASK single point with a search for lower states in our DFT code, 4 runs (243 to 244 atoms): 93 to 298 s each on 16 vCPUs (AMD EPYC).", "r²SCAN relaxation in our DFT code, 3 runs (243 atoms): 12 to 14 s each on one H100.", "r²SCAN single point with a search for lower states in our DFT code (243 atoms): 21 s on one H100.", "HSE06 relaxation in our DFT code (243 atoms): 16 s on one H100.", "HSE06 single point with a search for lower states in our DFT code (243 atoms): 35 s on one H100.", "HISS single point with a search for lower states in our DFT code (243 atoms): 57 s on one H100."]}